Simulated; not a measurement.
{"formula": "Ta2W2O11", "space_group": "R-3m", "property": "Seebeck coefficient against doping and temperature", "of": {"carriers": "holes"}, "method": {"name": "Boltzmann equation at a constant relaxation time, on HSE06's bands with spin–orbit coupling, as our own script fitted them to its levels and r²SCAN's", "program": "The DFT code and BoltzTraP2 26.3.1", "known_error": "In our only tests with gaps over 1 eV in r²SCAN, on three oxides and TiCoSb, whose gaps reach 2.2 eV, it fell short of all 14 measured coefficients, typically by a third. Our checks add no k-points between the lines that a note describes, so a value can occasionally be off by several times what they show, above all where many bands cross near an edge, as in a supercell."}, "notes": ["Each mass is that of one parabolic band with as many holes and the same conductivity or Seebeck coefficient.", "The values without an axis are for grains of all orientations side by side.", "While one sign of carrier conducts, the coefficient depends on how the relaxation time changes with energy, and not on its length. The second set of values has scattering in proportion to the density of states, which in doped crystals missed measurements by more, nearly always falling short, and sometimes had the wrong sign.", "Doping only moves the Fermi level in the static crystal's bands, which is crude at 10²¹ per cm³. Phonon drag and polarons are left out, and whether the crystal can be so doped or so heated isn't calculated.", "The remaining notes are on the crystal's structure and ground state.", "In a wide-gap oxide of Ti, V, Nb, Ta, Mo or W, the gap in r²SCAN+rVV10 is typically 0 to 15% below the measured edge of absorption, by our tests.", "With spin–orbit coupling a gap in r²SCAN+rVV10 is usually too narrow, so it needn't be nearer the real one than the gap without."], "caution": "Some of these results are doubtful; see the notes after them.", "values": {"net_doping_per_cm3": [1e+18, 1e+19, 1e+20, 1e+21], "seebeck_coefficient_microvolt_per_K": {"300 K": [793, 595, 397, 198], "600 K": [835, 637, 438, 238], "900 K": [859, 661, 462, 262]}, "seebeck_coefficient_with_scattering_by_density_of_states_microvolt_per_K": {"300 K": [780, 581, 385, 201], "600 K": [842, 643, 445, 246], "900 K": [862, 663, 465, 264]}, "seebeck_coefficient_by_axis_microvolt_per_K": {"a": {"300 K": [796, 597, 399, 201], "600 K": [836, 638, 439, 239], "900 K": [858, 659, 461, 261]}, "c": {"300 K": [767, 568, 370, 168], "600 K": [823, 625, 426, 229], "900 K": [876, 677, 479, 284]}}, "conductivity_over_relaxation_time_1e18_per_ohm_m_s": {"300 K": [0.0081, 0.081, 0.8, 7.7], "600 K": [0.0065, 0.065, 0.65, 6.3], "900 K": [0.0055, 0.055, 0.55, 5.3]}, "conductivity_over_relaxation_time_by_axis_1e18_per_ohm_m_s": {"a": {"300 K": [0.011, 0.11, 1.1, 11], "600 K": [0.0091, 0.091, 0.91, 8.8], "900 K": [0.0076, 0.076, 0.76, 7.4]}, "c": {"300 K": [0.0021, 0.021, 0.21, 1.9], "600 K": [0.0014, 0.014, 0.14, 1.3], "900 K": [0.0012, 0.012, 0.12, 1.1]}}, "fermi_level_below_the_valence_band_top_eV": {"300 K": [-0.18, -0.12, -0.06, 0.01], "600 K": [-0.41, -0.29, -0.17, -0.04], "900 K": [-0.65, -0.47, -0.29, -0.1]}, "conductivity_mass_in_electron_masses": {"300 K": [3.5, 3.5, 3.5, 3.7], "600 K": [4.3, 4.3, 4.3, 4.5], "900 K": [5.2, 5.2, 5.2, 5.3]}, "seebeck_mass_in_electron_masses": {"300 K": [10, 10, 10, 9.5], "600 K": [7.0, 7.0, 7.0, 6.6], "900 K": [5.7, 5.7, 5.6, 5.4]}, "highest_power_factor_over_relaxation_time_1e10_W_per_m_K2_s": {"300 K": 30, "600 K": 36, "900 K": 36}, "doping_at_that_power_factor_per_cm3": {"300 K": 1e+21, "600 K": 1e+21, "900 K": 1e+21}, "seebeck_coefficient_at_that_power_factor_microvolt_per_K": {"300 K": 198, "600 K": 238, "900 K": 262}, "gap_of_these_bands_eV": 4.2}, "structure": {"cell": {"a": 5.644, "c": 24.981}, "sites": [["Ta", "6c", 0, 0, 0.1271], ["W", "6c", 0, 0, 0.3843], ["O", "6c", 0, 0, 0.3153], ["O", "9d", 0.5, 0, 0.5], ["O", "18h", 0.1611, 0.8389, 0.0754]], "relaxed_in": "r²SCAN+rVV10", "starting_structure": "a calculated one from the Open Quantum Materials Database"}, "ground_state": {"method": "r²SCAN+rVV10", "program": "dft", "energy_above_hull_meV_per_atom": 58, "magnetic_order": "none"}, "notes_on_the_results": {"notes": ["The bands are r²SCAN's, corrected by a fit to HSE06's own levels at 35 k-points. Near the edges the fit misses a point that is left out of it by about 3 meV, on average.", "The bands have a gap of 4.20 eV, against a gap of 3.21 eV in r²SCAN with spin–orbit coupling.", "Within 0.3 eV of their top, the valence bands have maxima at the zone-boundary point k = (0, 0, 1.5) (one valley), at the zone-boundary point k = (0, 0.5, 1) (3 valleys, 0.01 eV lower), at the zone-boundary point k = (0, 0, 1.5) (one valley, 0.02 eV lower), at the zone-boundary point k = (0, 0, 1.5) (one valley, 0.04 eV lower) and further off at other points. Here k is in the reciprocal axes of the conventional cell. Valleys with a barrier of under 15 meV between them count as one. Where two bands cross, the interpolation can make the crossing look like a valley.", "The sums count the calculated bands' states within 1.2 eV of the band edges, with BoltzTraP2's limit on the Fermi function's argument (fd._FD_XMAX) set to 60. For the second set, our script finds the mean squared velocity at each energy in bins of 0.005 meV, on up to eight randomly shifted k-meshes.", "BoltzTraP2 interpolated the bands from 319 k-points that symmetry leaves distinct, and misses further points near the edges by about 1 meV. The crystal's lattice planes lie up to 8.3 Å apart, so each k-point near a band edge was put on a line of 16 across the zone, at right angles to those planes. As a check, the sums were repeated with lines of half as many, and with a Fourier series that is smoother from one line to the next, each time with other random shifts. That changes the given tables of Seebeck coefficients and conductivities by 1% or less, with a coefficient's size taken as at least 86 μV/K and at most 500.", "The highest power factor is sought among the dopings of 10¹⁷ to 10²¹ per cm³ that give the coefficient the carriers' own sign, and leave the Fermi level within 0.5 eV of the gap. At 300, 600 and 900 K it is still rising at one of those limits."]}, "run_times": {"this_property": ["r²SCAN single point, 2 runs (15 atoms): 7 s (49 k-points) and 10 s (196 k-points) on 4 vCPUs (AMD EPYC).", "r²SCAN single point with band energies, 2 runs (15 atoms, 49 k-points): 8 s (bands at 12 k-points) and 11 s (bands at 35 k-points) on 4 vCPUs (AMD EPYC).", "r²SCAN+SOC single point with band energies, 7 runs (15 atoms, 49 k-points): from 7 s (bands at 5 k-points) to 58 s (bands at 97 k-points) on 16 vCPUs, summing to 2.9 min.", "Gaussian-process model of a hybrid's correction to the bands, 3 runs: 1 to 2 s each on 4 vCPUs (AMD EPYC), summing to 4 s.", "HSE06+SOC single point with band energies, 2 runs (15 atoms, 25 k-points, light settings): 2.1 min (bands at 12 k-points) and 2.2 min (bands at 18 k-points) on 16 vCPUs (AMD EPYC).", "BoltzTraP2, band interpolation and Boltzmann transport, 3 runs (15 atoms, 13 bands): from 16 s (319 irreducible k-points) to 20 s (175 irreducible k-points) on 4 vCPUs (AMD EPYC), summing to 56 s.", "BoltzTraP2, band interpolation and search for valleys (15 atoms, 13 bands, 132 irreducible k-points): 2 s on 4 vCPUs (AMD EPYC).", "Together these used 2.0 vCPU-hours."]}}